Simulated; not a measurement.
{"formula": "Co2AlSi", "space_group": "P4/mmm", "property": "plasma frequency and Fermi velocity", "method": {"name": "r²SCAN", "program": "The DFT code and BoltzTraP2 26.3.1", "known_error": "In our tests on 28 metals, its plasma frequencies missed the measured ones by 13% in the median and were mostly too high, most of all in the magnets Fe and FeSn, at 1.7 and 2.6 times the measured."}, "notes": ["BoltzTraP2 interpolated the bands from 420 irreducible k-points. The sums over the Fermi surface are at 300 K, without spin–orbit coupling. The plasma frequency is Drude's, unscreened. All electrons are taken to have one mean free path λ, which isn't calculated. Correlations that make electrons heavier are left out.", "These are the figures of the magnetic order that is given, and can change much with that order.", "The remaining notes are on the crystal's structure and ground state.", "r²SCAN puts the magnetic metals Cr, Fe and Co too low in energy beside many of their compounds, so one that has been made can seem unstable, most of all where that element is among its competing phases.", "r²SCAN can give a metal moments that are too large, or that the real one lacks, and can choose the wrong order."], "values": {"plasma_frequency_eV": 5.48, "rms_fermi_velocity_1e5_m_per_s": 7.15, "resistivity_times_mean_free_path_1e-16_ohm_m2": 12.0, "lowest_plasma_frequency_eV": 5.42, "highest_plasma_frequency_eV": 5.59, "resistivity_times_mean_free_path_along_best_axis_1e-16_ohm_m2": 11.9, "resistivity_times_mean_free_path_along_worst_axis_1e-16_ohm_m2": 12.0, "spin_polarisation_of_current_percent": 58}, "structure": {"cell": {"a": 3.93, "c": 2.801}, "sites": [["Co", "2e", 0, 0.5, 0.5], ["Al", "1a", 0, 0, 0], ["Si", "1c", 0.5, 0.5, 0]], "relaxed_in": "r²SCAN", "starting_structure": "a calculated one from the Alexandria database"}, "ground_state": {"method": "r²SCAN", "program": "dft", "energy_above_hull_meV_per_atom": 9, "magnetic_order": "ferromagnetic"}, "notes_on_the_results": {"notes": ["The plasma frequency is 5.42 eV in the ab plane and 5.59 along c, with a root mean square of 5.48.", "The resistivity times λ is 12.0 × 10⁻¹⁶ Ω m² in the ab plane and 11.9 along c, with a harmonic mean of 12.0.", "The mean plasma frequency is 4.87 eV for the majority spin and 2.51 eV for the minority spin, which add in squares. In these sums the two spins have 0.19 and 0.06 states per eV and atom, with root-mean-square velocities of 7.24 and 6.83 × 10⁵ m/s. With one relaxation time, the current's spin polarisation is 58%, in favour of the majority spin.", "The remaining notes are on the crystal's structure and ground state.", "The crystal lies 9 meV per atom above another structure of this formula, one built by analogy with a form of Fe₂AlSi, in space group Fm-3m."]}, "run_times": {"this_property": ["r²SCAN single point with band energies (4 atoms, 4,608 k-points, bands at 165 k-points, spin-polarised): 25 s on 4 vCPUs (AMD EPYC).", "r²SCAN single point with band energies, 2 runs (4 atoms, 4,608 k-points, spin-polarised): 10 s (bands at 320 k-points) and 11 s (bands at 420 k-points) on 16 vCPUs (AMD EPYC).", "BoltzTraP2, band interpolation and Boltzmann transport, 2 runs (4 atoms, 6 bands): 14 s (165 irreducible k-points) and 19 s (420 irreducible k-points) on 4 vCPUs (AMD EPYC).", "Together these used 9.5 vCPU-minutes."]}}